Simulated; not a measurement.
{"formula": "CuAlTe2", "space_group": "I-42d", "property": "quasiparticle band gap", "method": {"name": "G₀W₀ from r²SCAN with the DFT code's correction for the incomplete basis, without phonons or spin–orbit coupling, but for the values that name the coupling", "program": "The DFT code, with the basis correction from", "known_error": "In our tests on 40 compounds of Cu, G₀W₀ from r²SCAN with the basis correction and the self-energy's diagonal alone missed 26 measured band gaps by 0.3 eV on average (by 14% in the median) and by 0.8 at worst, and was too wide in 6 and too narrow in 20. It lay from 0.19 eV below to 0.78 eV above the 14 measured optical gaps, which excitons can lower, and differed from them by 7% in the median. Spin–orbit coupling was included in those tests."}, "notes": ["For the gap with spin–orbit coupling, each band edge is moved as the coupling moves it in r²SCAN."], "values": {"band_gap_eV": 2.46, "gap_type": "direct", "valence_top_at": "Γ", "conduction_bottom_at": "Γ", "least_direct_gap_eV": 2.46, "numerical_error_eV": 0.26, "quasiparticle_weight_at_valence_top": 0.74, "quasiparticle_weight_at_conduction_bottom": 0.79, "gap_between_the_same_states_in_r²SCAN_eV": 1.72, "gap_between_the_same_states_with_bare_exchange_eV": 9.5, "band_gap_with_spin_orbit_eV": 2.32, "least_direct_gap_with_spin_orbit_eV": 2.32}, "measured": ["The measured band gap is 2.18 eV, at 80 K, by optical absorption, on a single crystal, taken here to be of the form with space group I-42d (Bodnar, 2003).", "A measured gap includes the effects of vibrations and of spin–orbit coupling, which usually narrow it, and an optical one is lower again by the exciton's binding. Where the gap is indirect, a value that isn't said to be direct or indirect may be the lowest direct gap.", "Measured: band gap 2.06 eV.", "Measured: band gap 2.06 eV (chalcopyrite, 300 K)."], "structure": {"cell": {"a": 6.015, "c": 11.953}, "sites": [["Cu", "4a", 0, 0, 0], ["Al", "4b", 0, 0, 0.5], ["Te", "8d", 0.2408, 0.25, 0.125]], "relaxed_in": "r²SCAN+rVV10", "starting_structure": "a calculated one from the Materials Project"}, "ground_state": {"method": "r²SCAN+rVV10", "program": "dft", "energy_above_hull_meV_per_atom": 0, "band_gap_eV": 1.7, "band_gap_with_spin_orbit_eV": 1.54, "magnetic_order": "none"}, "notes_on_the_results": {"notes": ["G₀W₀ starts from r²SCAN without rVV10, whose gap on this structure is 1.72 eV.", "On 32 k-points, with the screening and the empty bands cut off at 100 eV, G₀W₀'s gap is an unconverged 2.12 eV between the final edge states. Extrapolating the mesh, from 16 and 32 points, changes that by +0.08 eV. The DFT code's own correction for the incomplete basis, taken from two further runs on that finer mesh, one without it and one with it and with the program's own choice of bands and screening cutoff, changes it by +0.27 eV. The numerical error is about ±0.26 eV, mostly from the basis. The basis's share of that error isn't measured for this crystal, but is taken as 40% of the correction, and at least 0.25 eV.", "The compact d levels of Cu converge very slowly with the basis in GW, so where they form a band edge, the gap rests on the DFT code's correction for that basis, and may be off by a few tenths of an eV.", "As is usual, this G₀W₀ takes only the self-energy's diagonal, and linearises the quasiparticle equation. The weights Z are from the runs without the basis correction.", "The DFT code gives the quasiparticle levels and their correction for the basis, and our own scripts extrapolate them in k-points and interpolate them onto a denser mesh of k-points."]}, "run_times": {"this_property": ["G₀W₀@r²SCAN quasiparticle energies with their ground state, 2 runs (8 atoms, 545 bands, 100 eV screening cutoff): 91 s (16 k-points) and 3.8 min (32 k-points) on 4 vCPUs (AMD EPYC).", "r²SCAN+rVV10 single point with band energies, 2 runs (8 atoms, 75 k-points): 15 s (bands at 6 k-points) and 15 s (bands at 1 k-point) on 4 vCPUs (AMD EPYC).", "G₀W₀@r²SCAN quasiparticle energies without the basis correction, with their ground state (8 atoms, 32 k-points, 545 bands, 100 eV screening cutoff): 40 s on 4 vCPUs (Intel Xeon).", "G₀W₀@r²SCAN quasiparticle energies with the basis correction, with their ground state (8 atoms, 32 k-points, 341 bands, 101 eV screening cutoff): 35 s on 4 vCPUs (Intel Xeon).", "r²SCAN single point, 2 runs (8 atoms): 5 s (75 k-points) and 18 s (200 k-points) on 4 vCPUs.", "r²SCAN single point with band energies, 3 runs (8 atoms, 75 k-points): from 6 s (bands at 1 k-point) to 30 s (bands at 49 k-points) on 4 vCPUs, summing to 57 s.", "r²SCAN+SOC single point with band energies (8 atoms, 75 k-points, with a search for the band edges): 1.7 min on 16 vCPUs (Intel Xeon).", "Together these used 61 vCPU-minutes."]}}